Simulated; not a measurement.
{"formula": "AgCrO4", "space_group": "C2/m", "property": "relaxed structure and formation energy", "method": {"name": "r²SCAN+rVV10", "program": "dft", "known_error": "On layered crystals in our tests, it missed measured formation enthalpies by 0.08 eV per atom and volumes by 1.9% on average. Its competing phases and elements may have used any of our builds. Put on one zero, their energies agreed within 0.13 meV per atom in nine of ten, but about one magnetic run in fifty ended in another state."}, "notes": ["A learned potential took the relaxation's first steps, and DFT finished it. No distortion of lower symmetry was looked for, except any that an order of spins or orbitals brings, so the crystal may be unstable against one.", "The hull is built from a list of measured and predicted phases of these elements, in the same method. Most of those were relaxed by a learned potential and then loosely by DFT, which in a few left the potential's cell as it was.", "In our tests the cohesive energies of 22 transition metals missed by 0.4 eV per atom on average, and a compound carries its elements' errors in proportion.", "A label such as O1 counts that element's sites, in the structure's order.", "The formation energy is relative to fcc Ag, antiferromagnetic bcc Cr and O₂ molecules.", "Its gap is called direct or indirect in the zone of the magnetic cell, which is twice as large as the crystal's primitive cell and folds its bands.", "Without a U, the gap in r²SCAN+rVV10 of a compound with moments on an open d shell can be several times too narrow.", "r²SCAN+rVV10 can choose the wrong magnetic order, or give one to a crystal that really has none."], "structure": {"cell": {"a": 10.656, "b": 6.641, "c": 5.129, "beta": 115.52}, "sites": [["Ag", "4g", 0, 0.2491, 0], ["Cr", "4i", 0.1963, 0, 0.6214], ["O", "4i", 0.1224, 0, 0.2504], ["O", "4i", 0.3751, 0, 0.7704], ["O", "8j", 0.1451, 0.197, 0.7235]], "relaxed_in": "r²SCAN+rVV10", "before_relaxation": {"source": "a calculated one from the Alexandria database", "space_group": "C2/c", "cell": {"a": 6.504, "b": 10.154, "c": 6.547, "beta": 117.23}, "sites": [["Ag", "4e", 0, 0.2495, 0.25], ["Cr", "4e", 0, 0.8615, 0.25], ["O", "8f", 0.1291, 0.2359, 0.6175], ["O", "8f", 0.1974, 0.0485, 0.9418]]}}, "values": {"formation_energy_eV_per_atom": -1.217, "energy_above_hull_meV_per_atom": 75, "cohesive_energy_eV_per_atom": 4.27, "band_gap_eV": 0.55, "gap_is_direct": false, "least_direct_gap_eV": 0.64, "density_g_per_cm3": 4.54, "volume_Å3_per_atom": 13.65, "magnetic_order": "antiferromagnetic", "kind_of_order_is_decided_in_this_method": true, "net_moment_μB_per_formula_unit": 0.0, "dimensions_of_bonding": 3, "is_polar": false, "nearest_neighbours_Å": {"Cr–O": 1.59, "Ag–O": 2.14}, "neighbours": {"Ag": "6 O (2 at 2.14, 2 at 2.16 and 2 at 2.53 Å) [AgO₆ octahedron, uneven bonds, angles 78 to 101°]", "Cr": "4 O (2 at 1.59 and 2 at 1.72 Å) [CrO₄ tetrahedron]", "O1": "1 Cr at 1.72 Å and 2 Ag at 2.16 Å", "O2": "1 Cr at 1.72 Å and 2 Ag at 2.14 Å", "O3": "1 Cr at 1.59 Å and 1 Ag at 2.53 Å (Cr–O–Ag 132°)"}, "shortest_distances_of_other_pairs_Å": {"Ag–Ag": 3.31, "Ag–Cr": 3.39, "Cr–Cr": 3.82}, "lowest_mixture_of_other_formulas": [{"formula": "Ag2Cr2O7", "space_group": "P-1", "share_of_atoms": 0.917, "formation_energy_eV_per_atom": -1.404, "structure_is_from": "the Materials Project"}, {"formula": "O2", "space_group": "C2/m", "share_of_atoms": 0.083, "formation_energy_eV_per_atom": -0.068, "structure_is_from": "the Materials Project"}], "energy_above_that_mixture_meV_per_atom": 75}, "notes_on_the_results": {"notes": ["The crystal's relaxation began in space group C2/c with 12 atoms in the primitive cell, and didn't keep that symmetry.", "Through its 6 O, Ag shares edges with 2 Ag, and corners with 6 Cr. Through its 4 O, Cr shares corners with 6 Ag.", "Another structure of this formula, one from the Materials Project in space group Cmcm, lies 16 meV per atom below the crystal. That structure has a formation energy of −1.233 eV per atom and 13.5 Å³ per atom, and is listed with 12 atoms in its primitive cell. On its own mesh of k-points, that structure's gap is zero in r²SCAN+rVV10 (a full calculation may find another magnetic order, and a gap that differs by about 1 eV)."]}, "run_times": {"relaxation_and_ground_state": ["The learned potential PET-OMat, first guess at the structure, which DFT may not use (12 atoms): 9 s on 4 vCPUs (AMD EPYC).", "r²SCAN+rVV10 single point, 7 runs (12 atoms): from 7 s (180 k-points, light settings) to 11 s (48 k-points, spin-polarised) on 4 vCPUs, summing to 63 s.", "r²SCAN+rVV10 single point, 29 runs: from 4 s (12 atoms, 135 k-points, spin-polarised, light settings) to 43 s (24 atoms, 144 k-points, spin-polarised) on 16 vCPUs, summing to 6.4 min.", "r²SCAN+rVV10 relaxation, 16 runs: from 8 s (12 atoms, 576 k-points, 3 steps) to 88 s (24 atoms, 72 k-points, spin-polarised, 2 steps) on 16 vCPUs, summing to 9.0 min.", "r²SCAN+rVV10 single point with band energies, 3 runs (24 atoms, 144 k-points, spin-polarised): from 22 s (bands at 37 k-points) to 35 s (bands at 203 k-points) on 16 vCPUs, summing to 91 s.", "Together these used 4.6 vCPU-hours."]}}